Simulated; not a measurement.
{"subject": "A step of wet etching: the B–O bond of [B(OH)F₂–OSiH₃]⁻, attacked in water by OH⁻, with 3 further water molecules", "context": "The cluster is a free molecule that stands for one site of borosilicate glass, with no lattice to hold it. The etchant is met in TMAH, KOH and ammonia baths. Clusters and etchants are crossed systematically, so this needn't be a workable etch, and one step's rate isn't a film's etch rate.", "cluster_smiles": "O[B-:1](F)(F)[O:2][SiH3]", "etchant_smiles": "[OH-:3]", "numbered_atoms": "1 is the centre, 2 leaves it, and 3 or an atom like it attacks. Protons on N, O, S and halogens are free to move, so the names are of the starting forms.", "total_charge": -2, "method": {"search": "A learned potential (OrbMol-v2), with a correction for the solvent that we fitted to DFT, searched at random for the complexes, intermediates and saddles, with protons passing directly or by way of the other molecules. It kept only paths on which the named etchant breaks the named bond, though a water may bind the centre too, and which leave the cluster's other bonds whole. So an attack by another of the molecules, on another bond or on a capping group may be faster. Most of that search ran on a quicker network that we taught to copy the potential, which then refined the lowest. All structures are closed shells, so no path by way of radicals, or of the solid's own electrons and holes, was searched.", "structures_and_vibrations": "B3LYP-D4 in PySCF, in a C-PCM continuum of water with SMD's radii (but at least 2 Å for metals), then converged the lowest candidates, followed each saddle downhill to both its ends by relaxations in short steps, and gave the vibrations, by differences of its forces. Its basis is def2-SVP on H to F, and def2-TZVP on heavier atoms without the main groups' f functions, with diffuse functions on N, chalcogens and halogens. Every structure, vibration and energy here is from DFT or beyond. ", "energies": "Final energies are single points by PySCF, in the def2-TZVPD basis with density fitting, in SMD's continuum of water at 25 °C, with SMD18's radii for Br and I and at least 2 Å for each metal. Elements past Kr have def2's scalar-relativistic core potentials, and there is no other relativity, no spin–orbit coupling and no counterpoise correction. The second continuum is C-PCM, with 1.2 times the van der Waals radii (1.32 Å for H, and at least 2.4 Å for metals) and no surface tensions. The values in a vacuum are on the same structures. There most ions with two or more negative charges don't bind their last electrons, which only the basis holds in. CCSD(T) is a composite estimate of its basis limit in a vacuum, with ωB97M-V's solvation energy added: Hartree–Fock in quadruple zeta, MP2's correlation extrapolated from triple and quadruple zeta (both by PySCF), and Psi4's DLPNO-CCSD(T) less its local MP2 in triple zeta, with its normal cut-offs, but for a tight one on pairs and looser ones on triples. The bases are jun-cc-pV(n+d)Z for H, B to F and Al to Cl, cc-pwCVnZ for the d block, and aug-cc-pwCVnZ less its highest diffuse shell for the heavier p block, with core potentials from Cu on. The d block's outer cores and the heavier p block's d shells are correlated, and other cores are frozen. On 14 small reactions of ours, the local approximation was 0.014 eV (0.6% of their mean size) from canonical CCSD(T) on average, and at most 0.04 eV (3%), and bound every complex a little too weakly.", "charges_and_bond_orders": "Charges, Wiberg's bond orders (both in intrinsic atomic orbitals) and frontier levels are ωB97M-V's in SMD. Atoms are numbered by their lines in that point's own structure, and angles are in degrees.", "free_energies": "A free energy adds to each method's energy the zero-point and thermal terms of a rigid rotor and harmonic oscillator, with Grimme's free-rotor entropy for soft modes, at 1 mol/L. Each state is the lowest arrangement that was found for it, with no symmetry number or entropy of conformers, so values are for one bond. Changes of conformer and of hydrogen bonds, the moves of protons away from an intermediate's centre or within the reactants' and products' complexes, and a metal's uptake of water are all taken to be fast.", "barriers_and_rates": "The barrier is the largest rise in free energy along the path, from the separate reactants, their complex, or any intermediate that is reached before that rise's top. B3LYP-D4, with estimated thermal terms, judges which minima off the path are so reached. But where such a minimum seemed deep enough to raise the barrier, and its way in lay within about 30 kJ/mol of that top, ωB97M-V at 25 °C settles it for all methods. Every method's barrier is along the path that is lowest by ωB97M-V, which needn't be its own lowest. Rates are Eyring's, with no tunnelling or recrossing. The continuum is that of pure water at 25 °C at every temperature, which is a rough stand-in for a hot or concentrated bath, and its own entropy is counted in the energy. Bringing molecules together costs a gas's entropy here, so a barrier from the separate reactants probably grows too fast with temperature, by roughly 15 kJ/mol in 100 K, and these rates give no reliable activation energy."}, "known_errors": "These calculations missed their check against measurements, in every method. On 31 measured rates of molecules in water, ωB97M-V's barriers are 13 kJ/mol (17%) off on average, which is over a hundredfold in rate. It orders 49 of 53 clearly different pairs of molecules' rates rightly, but its differences are about as far off as the measured ones are large. Against 19 etch rates of Si, Ge and their compounds, each taken as one site's barrier, it's 27 kJ/mol (30%) off, and orders only 16 of 21 clear pairs rightly, so it doesn't predict selectivities. Its 22 activation energies are 30 kJ/mol (51%) too low on average. No molecule tested an oxidation, fluoride's attack on Si, or any bond of Si or Ge but Si–O, and nothing tested HfO₂, ZrO₂, a low-k film or any III–V compound but AlN. For four reactions of fluoroborates, ωB97M-V's barriers are 16 kJ/mol (17%) off on average. Water's own path also runs in such a bath, so a barrier above water's doesn't mean that this etchant slows the step. In our own tests, three new searches in place of the one, with an earlier and less thorough way of following them up, moved 102 barriers by 4 kJ/mol (6%) on average, 13 of them by over 10, and by at most 26. Converging and vibrating the structures again in a triple-zeta basis on every atom moved 21 smaller cases' barriers by 1.2 kJ/mol (1.4%) on average, and by at most 4. The forces leave out the grid's response. Adding it, on a finer grid, moved 34 structures' free energies by 0.3 kJ/mol on average (0.4% of a typical barrier), and by at most 3.", "separate_reactants": {"about": "The zero of every level is the cluster alone at 1 mol/L, and the etchant together with its waters at 1 mol/L, each in the continuum.", "cluster": {"centre": "B2", "centre's_charge": 1.0, "centre's_neighbours": [{"atoms": "B2–O5", "group": "O(Si), which leaves", "length_ang": 1.451, "bond_order": 0.78, "charge": -0.93, "hydrogen_bonds_accepted": 0}, {"atoms": "B2–O1", "group": "OH", "length_ang": 1.447, "bond_order": 0.81, "charge": -0.83, "hydrogen_bonds_accepted": 0, "angle_from_the_leaving_atom": 111}, {"atoms": "B2–F3", "group": "F", "length_ang": 1.44, "bond_order": 0.68, "charge": -0.55, "hydrogen_bonds_accepted": 0, "angle_from_the_leaving_atom": 109}, {"atoms": "B2–F4", "group": "F", "length_ang": 1.446, "bond_order": 0.67, "charge": -0.55, "hydrogen_bonds_accepted": 0, "angle_from_the_leaving_atom": 110}], "highest_filled_eV": -10.496, "lowest_empty_eV": 0.838}, "etchant_with_its_waters": {"molecules": "OH⁻ + 3 H₂O", "highest_filled_eV": -9.85}}, "mechanism": "dissociative: the bond breaks before the new group binds", "lowest_path_found": [{"point": "the reactants' complex", "molecules": "BSiH₄O₂F₂⁻ + OH⁻ + 3 H₂O", "free_energy_at_25_C_kJ_per_mol": {"ωB97M-V": 30.6, "PBE0-D3(BJ)": 30.8, "r²SCAN-D4": 25.2, "LC-ωPBE-D3(BJ)": 37.1, "CCSD(T)": 33.1, "ωB97M-V in C-PCM": 32.3}, "energy_without_thermal_terms_by_ωB97M-V_kJ_per_mol": -37.4, "centre": "B2", "centre's_charge": 0.97, "centre's_neighbours": [{"atoms": "B2–O5", "group": "O(Si), which leaves", "length_ang": 1.469, "bond_order": 0.75, "charge": -0.92, "hydrogen_bonds_accepted": 1}, {"atoms": "B2–O1", "group": "OH", "length_ang": 1.43, "bond_order": 0.86, "charge": -0.85, "hydrogen_bonds_accepted": 0, "angle_from_the_leaving_atom": 115}, {"atoms": "B2–F3", "group": "F", "length_ang": 1.456, "bond_order": 0.66, "charge": -0.52, "hydrogen_bonds_accepted": 1, "angle_from_the_leaving_atom": 106}, {"atoms": "B2–F4", "group": "F", "length_ang": 1.434, "bond_order": 0.69, "charge": -0.54, "hydrogen_bonds_accepted": 0, "angle_from_the_leaving_atom": 110}]}, {"point": "saddle 1", "what": "Between the two ends of its descents, B2–O5 breaks.", "unstable_mode_per_cm": "132i", "that_mode_mostly_changes": ["B2–O5"], "free_energy_at_25_C_kJ_per_mol": {"ωB97M-V": 89.6, "PBE0-D3(BJ)": 89.9, "r²SCAN-D4": 79.8, "LC-ωPBE-D3(BJ)": 103.0, "CCSD(T)": 92.2, "ωB97M-V in C-PCM": 90.9}, "energy_without_thermal_terms_by_ωB97M-V_kJ_per_mol": 25.4, "centre": "B2", "centre's_charge": 0.98, "centre's_neighbours": [{"atoms": "B2–O5", "group": "O(Si), which leaves", "length_ang": 2.352, "bond_order": 0.15, "charge": -1.03, "hydrogen_bonds_accepted": 2}, {"atoms": "B2–O1", "group": "O", "length_ang": 1.31, "bond_order": 1.27, "charge": -0.9, "hydrogen_bonds_accepted": 2, "angle_from_the_leaving_atom": 102}, {"atoms": "B2–F3", "group": "F", "length_ang": 1.384, "bond_order": 0.77, "charge": -0.48, "hydrogen_bonds_accepted": 0, "angle_from_the_leaving_atom": 92}, {"atoms": "B2–F4", "group": "F", "length_ang": 1.382, "bond_order": 0.77, "charge": -0.48, "hydrogen_bonds_accepted": 0, "angle_from_the_leaving_atom": 93}]}, {"point": "intermediate 1", "what": "an intermediate with the bond broken and nothing in its place", "molecules": "BOF₂⁻ + SiH₃O⁻ + 4 H₂O", "free_energy_at_25_C_kJ_per_mol": {"ωB97M-V": 71.8, "PBE0-D3(BJ)": 66.9, "r²SCAN-D4": 63.5, "LC-ωPBE-D3(BJ)": 82.0, "CCSD(T)": 68.3, "ωB97M-V in C-PCM": 68.9}, "energy_without_thermal_terms_by_ωB97M-V_kJ_per_mol": 9.8, "centre": "B2", "centre's_charge": 1.05, "centre's_neighbours": [{"atoms": "B2–O5", "group": "O(Si), which leaves", "length_ang": 5.242, "bond_order": 0, "charge": -1.05, "hydrogen_bonds_accepted": 3}, {"atoms": "B2–O1", "group": "O", "length_ang": 1.295, "bond_order": 1.34, "charge": -0.89, "hydrogen_bonds_accepted": 3, "angle_from_the_leaving_atom": 15}, {"atoms": "B2–F3", "group": "F", "length_ang": 1.375, "bond_order": 0.79, "charge": -0.48, "hydrogen_bonds_accepted": 0, "angle_from_the_leaving_atom": 118}, {"atoms": "B2–F4", "group": "F", "length_ang": 1.375, "bond_order": 0.79, "charge": -0.48, "hydrogen_bonds_accepted": 0, "angle_from_the_leaving_atom": 129}], "imaginary_modes_counted_as_real_per_cm": ["20i"]}, {"point": "saddle 2", "what": "Between the two ends of its descents, B2–O10 forms and H11 moves from O10 to O5.", "unstable_mode_per_cm": "173i", "that_mode_mostly_changes": ["B2–O10"], "free_energy_at_25_C_kJ_per_mol": {"ωB97M-V": 92.0, "PBE0-D3(BJ)": 90.5, "r²SCAN-D4": 80.7, "LC-ωPBE-D3(BJ)": 103.7, "CCSD(T)": 95.0, "ωB97M-V in C-PCM": 94.7}, "energy_without_thermal_terms_by_ωB97M-V_kJ_per_mol": 23.5, "centre": "B2", "centre's_charge": 0.98, "centre's_neighbours": [{"atoms": "B2–O5", "group": "O(Si), which leaves", "length_ang": 3.82, "bond_order": 0, "charge": -1.05, "hydrogen_bonds_accepted": 3}, {"atoms": "B2–O1", "group": "O", "length_ang": 1.32, "bond_order": 1.24, "charge": -0.94, "hydrogen_bonds_accepted": 2, "angle_from_the_leaving_atom": 81}, {"atoms": "B2–F3", "group": "F", "length_ang": 1.4, "bond_order": 0.74, "charge": -0.51, "hydrogen_bonds_accepted": 0, "angle_from_the_leaving_atom": 133}, {"atoms": "B2–F4", "group": "F", "length_ang": 1.398, "bond_order": 0.74, "charge": -0.51, "hydrogen_bonds_accepted": 0, "angle_from_the_leaving_atom": 83}, {"atoms": "B2–O10", "group": "OH₂", "length_ang": 2.048, "bond_order": 0.26, "charge": -0.73, "hydrogen_bonds_accepted": 0, "angle_from_the_leaving_atom": 39}], "other_changing_bonds": [{"atoms": "O5–H11", "length_ang": 1.567, "bond_order": 0.17}]}, {"point": "the products' complex", "molecules": "BH₂O₂F₂⁻ + SiH₃O⁻ + 3 H₂O", "free_energy_at_25_C_kJ_per_mol": {"ωB97M-V": 10.4, "PBE0-D3(BJ)": 9.5, "r²SCAN-D4": 3.3, "LC-ωPBE-D3(BJ)": 18.5, "CCSD(T)": 11.2, "ωB97M-V in C-PCM": 9.8}, "energy_without_thermal_terms_by_ωB97M-V_kJ_per_mol": -65.5, "centre": "B2", "centre's_charge": 0.99, "centre's_neighbours": [{"atoms": "B2–O5", "group": "O(Si), which leaves", "length_ang": 3.573, "bond_order": 0, "charge": -1.06, "hydrogen_bonds_accepted": 3}, {"atoms": "B2–O1", "group": "OH", "length_ang": 1.46, "bond_order": 0.78, "charge": -0.81, "hydrogen_bonds_accepted": 1}, {"atoms": "B2–F3", "group": "F", "length_ang": 1.44, "bond_order": 0.69, "charge": -0.54, "hydrogen_bonds_accepted": 0}, {"atoms": "B2–F4", "group": "F", "length_ang": 1.474, "bond_order": 0.63, "charge": -0.54, "hydrogen_bonds_accepted": 1}, {"atoms": "B2–O10", "group": "OH", "length_ang": 1.424, "bond_order": 0.87, "charge": -0.85, "hydrogen_bonds_accepted": 0}]}], "barrier": {"at_25_C_kJ_per_mol": {"ωB97M-V": 92.0, "PBE0-D3(BJ)": 90.5, "r²SCAN-D4": 80.7, "LC-ωPBE-D3(BJ)": 103.7, "CCSD(T)": 95.0, "ωB97M-V in C-PCM": 94.7}, "range_over_the_methods_kJ_per_mol": 23.0, "that_range_as_percent_of_ωB97M-V's_barrier": 25, "by_ωB97M-V_it_runs": "from the separate reactants to saddle 2", "its_parts_by_ωB97M-V_kJ_per_mol": {"energy_in_a_vacuum": 259.0, "the_continuum": -235.4, "zero_point_energy": 12.9, "thermal_enthalpy": -2.8, "minus_T_times_entropy": 58.4}, "the_same_rise_by_the_structures'_B3LYP-D4_kJ_per_mol": 88.4}, "rates": [{"celsius": 25, "barrier_by_ωB97M-V_kJ_per_mol": 92.0, "log10_of_the_rate_per_second_with_1_mol_per_L_of_etchant": {"ωB97M-V": -3.3, "PBE0-D3(BJ)": -3.1, "r²SCAN-D4": -1.3, "LC-ωPBE-D3(BJ)": -5.4, "CCSD(T)": -3.8, "ωB97M-V in C-PCM": -3.8}, "log10_of_the_dilute_rate_constant_from_the_separate_reactants_by_ωB97M-V_L_per_mol_s": -3.3}, {"celsius": 80, "barrier_by_ωB97M-V_kJ_per_mol": 103.0, "log10_of_the_rate_per_second_with_1_mol_per_L_of_etchant": {"ωB97M-V": -2.4, "PBE0-D3(BJ)": -2.1, "r²SCAN-D4": -0.7, "LC-ωPBE-D3(BJ)": -4.1, "CCSD(T)": -2.8, "ωB97M-V in C-PCM": -2.8}}], "net_reaction": {"about": "That bond's reaction with the neutral reagent, between separate molecules in the continuum with no explicit water, each at 1 mol/L but for water, which is pure. Against eight measured equilibria, ωB97M-V's net reactions are 28 kJ/mol (109%) too favourable for the four in which HF replaces a borate's OH, and 6 (47%) off on average for the rest.", "smiles": "O + O[B-](F)(F)O[SiH3] >> O[B-](O)(F)F + O[SiH3]", "free_energy_at_25_C_kJ_per_mol": {"ωB97M-V": 5.6, "PBE0-D3(BJ)": 4.5, "r²SCAN-D4": 6.3, "LC-ωPBE-D3(BJ)": 4.6, "CCSD(T)": 6.3, "ωB97M-V in C-PCM": 9.2}, "energy_without_thermal_terms_by_ωB97M-V_kJ_per_mol": 18.6}, "other_saddles_or_held_points": {"about": "These are the structures' own B3LYP-D4 energies, with no thermal terms, above the reactants' complex. None is on the paths above.", "list": [{"between": ["the reactants' complex", "the products' complex"], "is_a_saddle": true, "energy_kJ_per_mol": 118.4, "changing_bonds_ang": ["B–O 2.82"]}]}, "starts_in_the_search": 10095, "doubts": ["With a charge of -2, the continuum's errors are likely to be much larger than usual."], "series": ["B⁻–OSiH₃, with OH or F on the centre, in which what changes is the number of F groups on the centre", "[B(OH)F₂–OSiH₃]⁻ with each etchant"], "structures_ang": {"the separate cluster": ["O 1.207 1.140 -0.076", "B 0.463 0.500 0.987", "F 0.116 1.437 2.025", "F 1.267 -0.514 1.631", "O -0.758 -0.089 0.471", "Si -1.013 -0.805 -0.977", "H 2.064 1.460 0.237", "H 0.062 -1.778 -1.314", "H -1.102 0.183 -2.085", "H -2.305 -1.533 -0.898"], "the reactants' complex": ["O 0.099 -0.264 2.061", "B 0.121 -1.440 1.248", "F -1.198 -1.760 0.722", "F 0.492 -2.553 2.072", "O 1.017 -1.363 0.087", "Si 2.577 -0.854 0.075", "O -1.569 1.607 -1.330", "O -0.277 -0.485 -2.301", "O -3.160 0.217 0.243", "O 0.010 2.113 0.625", "H 0.038 0.564 1.530", "H 3.347 -1.421 1.213", "H 3.189 -1.307 -1.198", "H 2.676 0.628 0.141", "H -1.855 2.347 -1.884", "H -0.774 0.334 -1.993", "H 0.124 -0.840 -1.482", "H -2.625 0.797 -0.383", "H -2.531 -0.486 0.486", "H 0.902 2.200 0.256", "H -0.604 1.966 -0.188"], "saddle 1": ["O 1.303 -1.114 0.049", "B 1.329 -0.027 0.781", "F 1.007 -0.011 2.127", "F 2.059 1.094 0.436", "O -0.710 0.991 0.199", "Si -1.153 2.230 1.119", "O -2.297 -1.144 0.263", "O -0.269 -3.080 0.742", "O 1.746 -0.815 -2.515", "O -0.216 1.248 -2.392", "H 0.477 0.571 -2.537", "H -1.787 1.808 2.411", "H -2.162 3.121 0.455", "H -0.022 3.133 1.503", "H -1.705 -0.334 0.240", "H -0.151 -3.240 1.690", "H 0.377 -2.334 0.518", "H 1.624 -0.937 -1.518", "H 2.642 -0.460 -2.616", "H -0.413 1.180 -1.410", "H -1.680 -1.880 0.456"], "intermediate 1": ["O -1.066 -2.055 -0.225", "B -1.413 -3.302 -0.223", "F -0.913 -4.258 -1.075", "F -2.336 -3.856 0.633", "O 1.181 1.232 0.219", "Si 2.552 2.029 0.479", "O -1.139 2.298 -0.284", "O 0.198 -0.670 1.850", "O -2.821 0.059 -0.124", "O 0.857 -0.701 -1.641", "H 0.172 -1.255 -1.195", "H 3.135 1.766 1.834", "H 2.390 3.515 0.385", "H 3.630 1.674 -0.501", "H -0.216 1.922 -0.104", "H 0.597 0.053 1.293", "H -0.285 -1.218 1.193", "H -2.231 0.844 -0.189", "H -2.209 -0.715 -0.138", "H 1.026 0.027 -0.985", "H -1.108 2.611 -1.200"], "saddle 2": ["O 0.310 2.106 1.103", "B 0.502 1.236 2.077", "F -0.241 1.281 3.262", "F 1.756 0.670 2.322", "O 0.507 -1.163 -0.896", "Si 1.139 -2.598 -1.250", "O 1.637 1.277 -1.104", "O -2.027 2.125 -0.051", "O -1.831 -0.126 -1.735", "O -0.338 -0.529 1.464", "H 0.007 -0.795 0.542", "H 0.991 -3.589 -0.137", "H 2.607 -2.533 -1.545", "H 0.510 -3.235 -2.451", "H 1.290 0.347 -1.114", "H -1.141 2.128 0.443", "H -2.698 1.997 0.636", "H -1.920 0.657 -1.147", "H -0.971 -0.544 -1.458", "H -1.284 -0.364 1.333", "H 1.195 1.652 -0.294"], "the products' complex": ["O -2.412 -0.622 -0.500", "B -1.887 -1.321 0.668", "F -2.947 -2.013 1.354", "F -0.981 -2.387 0.204", "O 0.909 0.902 0.596", "Si 1.676 1.937 1.556", "O 1.617 -1.458 -0.328", "O -0.698 1.327 -1.462", "O 0.947 -0.454 -2.877", "O -1.239 -0.448 1.588", "H -2.755 -1.241 -1.160", "H 1.227 1.856 2.984", "H 1.479 3.366 1.151", "H 3.159 1.723 1.586", "H 1.433 -0.547 0.058", "H -1.385 0.670 -1.203", "H -0.060 1.273 -0.692", "H 0.334 0.225 -2.512", "H 1.270 -0.899 -2.061", "H 0.784 -1.934 -0.152", "H -0.470 0.044 1.201"]}, "run_times": ["search by a learned potential (OrbMol-v2) plus a model of solvation, 2 runs (11 to 21 atoms): 298 to 1,349 s each on 16 vCPUs (AMD EPYC).", "convergence of saddles, with the descents to their ends, by B3LYP-D4 in C-PCM water, in PySCF, 3 runs (21 atoms): 350 to 641 s each on 8 vCPUs (AMD EPYC, Intel Xeon).", "relaxation of the lowest candidates by B3LYP-D4 in C-PCM water, in PySCF, 3 runs (21 atoms): 211 to 477 s each on 8 vCPUs (AMD EPYC).", "vibrations by B3LYP-D4 in C-PCM water, in PySCF, 5 runs (21 atoms): 273 to 353 s each on 16 vCPUs (AMD EPYC).", "def2-TZVPD single points in PySCF, in four functionals in SMD water, and in ωB97M-V also in C-PCM and a vacuum, 11 runs (3 to 21 atoms): 18 to 654 s each on 4 vCPUs (AMD EPYC, Intel Xeon).", "search by a learned potential (OrbMol-v2) plus a model of solvation, 4 runs (3 to 10 atoms): 10 to 236 s each on 4 vCPUs (AMD EPYC, Intel Xeon).", "relaxation of the lowest candidates by B3LYP-D4 in C-PCM water, in PySCF, 5 runs (3 to 11 atoms): 17 to 206 s each on 4 vCPUs (AMD EPYC, Intel Xeon).", "vibrations by B3LYP-D4 in C-PCM water, in PySCF, 5 runs (3 to 11 atoms): 7 to 122 s each on 4 vCPUs (AMD EPYC, Intel Xeon)."]}